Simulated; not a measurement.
{"title": "Rh dissolved in IrSi", "series": ["Guests in IrSi, between the sites", "Guests in IrSi, on the Ir site", "Guests in IrSi, on the Si site", "Rh in silicides, between the sites", "Rh in silicides, on a metal's site", "Rh in silicides, on a non-metal's site"], "method": "Plane-wave PAW DFT in our DFT code, in a neutral periodic cell of the ideal crystal, of fixed size, at 0 K, with no zero-point energy or spin–orbit coupling. The learned potential PET-OMat-S 1.0 proposed starting structures, and gives none of the values. r²SCAN relaxed them with quicker settings: a 2×2×2 k-mesh, a smearing of 0.2 eV, coarser grids, larger cores for a host's late metals, and plane waves that fade out around 390 eV. r²SCAN's energies are single points at those structures, on a 6×6×5 mesh (interpolated from a coarser one) with that cutoff at 570 eV and a search for lower electronic and magnetic states, and are extrapolated from a smearing of 0.1 eV to none. PBEsol, RPBE and optB86b-vdW gave single points on the coarse mesh, with spin only where r²SCAN has moments and with those structures stretched to each one's own lattice, and take r²SCAN's correction for the mesh.", "definitions": "A solution energy is that of putting one guest atom in the crystal, and is positive where that costs energy. The guest comes from face-centred cubic Rh. A removed host atom goes to a reservoir at either of two limits. Each is where the host meets that pure element (face-centred cubic Ir; diamond-cubic Si) or, if that comes first, where the other element's vacancies cost nothing. Each method has its own limits, which are named as in r²SCAN. These are outer bounds, which ignore antisites, the host's other compounds and any that the guest would form. A relaxation volume is by how much the defect would swell the crystal at a fixed shape (which the bulk modulus also assumes), from the cell's pressure. The strain energy is roughly what that swelling would take off the solution energy, and hasn't been taken off. A route's highest saddle includes the making of any vacancy, and so is its activation energy in equilibrium, along its easiest direction. Routes and sites that aren't listed aren't compared, and may be lower.", "known_errors": "These solution energies haven't been checked against measurements. Interstitials' barriers in compounds haven't been checked against measurements. In compounds, activation energies were on average 51% off the measured ones, and 9 of 10 were too high. That misses our mark for the values. In tests, a final mesh 1.6 times as dense moved 9 solution energies by 0.03 eV on average (0.9% of their size, and 0.06 eV at most). Cells of twice the size moved 15 solution energies by 0.05 eV on average (1.4% of their size, and 0.19 eV at most). VASP in our DFT code's place moved 9 solution energies by 0.01 eV on average (0.3% of their size, and 0.03 eV at most).", "doubts": ["Some of these results are doubtful; see the notes after them."], "host": {"name": "IrSi", "structure": "MnP type", "space_group": "Pnma (62)", "r²SCAN lattice constants, Å": [5.54, 3.259, 6.265], "r²SCAN bulk modulus, GPa": 242, "supercell": "96 sites, at least 11.61 Å from their images", "formation energy, eV per atom": {"r²SCAN": -0.73, "PBEsol": -0.73, "RPBE": -0.66, "optB86b-vdW": -0.65}, "r²SCAN mean Bader charges, e": {"Ir": -1.32, "Si": 1.32}, "r²SCAN chemical potentials, in eV from the pure elements'": {"Ir-rich": {"Ir": 0.0, "Si": -1.46}, "Si-rich": {"Ir": -1.46, "Si": 0.0}}}, "sites": {"on the Ir site": {"solution energy, eV": {"against pure Ir": {"r²SCAN": -0.29, "PBEsol": -0.37, "RPBE": -0.3, "optB86b-vdW": -0.32}, "Ir-rich": {"r²SCAN": -0.29, "PBEsol": -0.37, "RPBE": -0.3, "optB86b-vdW": -0.32}, "Si-rich": {"r²SCAN": -1.75, "PBEsol": -1.83, "RPBE": -1.63, "optB86b-vdW": -1.62}}, "agreement": "r²SCAN, PBEsol, RPBE and optB86b-vdW put its value against pure Ir from -0.37 to -0.29 eV, a spread of 28% of r²SCAN's value.", "in r²SCAN": {"guest's nearest atoms' distances, Å": {"Si": [2.4, 2.4, 2.43, 2.45, 2.55, 2.55], "Ir": [2.82, 2.82, 3.03, 3.04]}, "guest's Bader charge, e": -0.76, "guest's Bader volume, Å³": 16.4, "guest's moment, μB": 0.0, "relaxation volume, Å³": -0.7, "those distances in the perfect crystal, Å": {"Si": [2.4, 2.4, 2.44, 2.46, 2.56, 2.56], "Ir": [2.83, 2.83, 3.04, 3.04]}, "guest's distance from the site, Å": 0.01, "largest move of a host atom, Å": 0.02, "strain energy of the fixed cell, eV": 0.0, "atoms around the guest (x y z from it, Å)": "Si -1.01 -1.62 1.45; Si -1.01 1.62 1.45; Si -1.77 0.00 -1.67; Si 1.00 0.00 2.24; Si 1.75 -1.63 -0.87; Si 1.75 1.64 -0.87; Ir -2.76 0.00 0.58; Ir 2.76 0.00 0.57; Ir -0.02 -1.64 -2.56; Ir -0.02 1.64 -2.56; Ir 0.00 -3.26 0.01; Ir 0.00 3.27 0.01"}}, "on the Si site": {"solution energy, eV": {"against pure Si": {"r²SCAN": 3.18, "PBEsol": 3.26, "RPBE": 2.96, "optB86b-vdW": 3.03}, "Ir-rich": {"r²SCAN": 1.72, "PBEsol": 1.8, "RPBE": 1.63, "optB86b-vdW": 1.74}, "Si-rich": {"r²SCAN": 3.18, "PBEsol": 3.26, "RPBE": 2.96, "optB86b-vdW": 3.03}}, "agreement": "r²SCAN, PBEsol, RPBE and optB86b-vdW put its value against pure Si from 2.96 to 3.26 eV, a spread of 9% of r²SCAN's value.", "in r²SCAN": {"guest's nearest atoms' distances, Å": {"Si": [2.53, 2.54, 3.28, 3.29], "Ir": [2.59, 2.59, 2.63, 2.64, 2.73, 2.74]}, "guest's Bader charge, e": -0.14, "guest's Bader volume, Å³": 15.4, "guest's moment, μB": 0.0, "relaxation volume, Å³": 3.2, "those distances in the perfect crystal, Å": {"Ir": [2.4, 2.4, 2.44, 2.46, 2.56, 2.56], "Si": [2.71, 2.71]}, "guest's distance from the site, Å": 0.12, "largest move of a host atom, Å": 0.29, "strain energy of the fixed cell, eV": 0.01, "atoms around the guest (x y z from it, Å)": "Si -1.87 -1.50 -0.80; Si -1.87 1.52 -0.80; Ir -0.97 -1.88 1.50; Ir -0.97 1.88 1.49; Ir 1.85 0.00 -1.86; Ir -0.88 0.01 -2.49; Ir 1.81 -1.84 0.88; Ir 1.81 1.85 0.88; Si 0.10 -3.27 -0.12; Si 0.10 3.28 -0.12; Si -2.57 0.01 2.24"}}, "added, as an interstitial": {"solution energy, eV": {"r²SCAN": 1.81, "PBEsol": 1.8, "RPBE": 1.57, "optB86b-vdW": 1.61}, "agreement": "r²SCAN, PBEsol, RPBE and optB86b-vdW put it from 1.57 to 1.81 eV, a spread of 13% of r²SCAN's value.", "in r²SCAN": {"form": "The guest is on a site of Ir, 0.24 Å from its centre. An atom of Ir (2.8 Å from the guest) lies off the sites, 2.26 Å from an atom of Si.", "guest's nearest atoms' distances, Å": {"Si": [2.39, 2.46, 2.46, 2.57, 2.58, 2.92], "Ir": [2.78, 2.8, 2.91, 2.91, 3.05]}, "guest's Bader charge, e": -0.5, "guest's Bader volume, Å³": 16.1, "guest's moment, μB": 0.0, "relaxation volume, Å³": 19.3, "atoms around the guest (x y z from it, Å)": "Si 1.70 0.12 -1.69; Si -1.82 -1.47 -0.75; Si 1.07 1.93 1.10; Si 0.95 -1.79 1.57; Si -1.76 1.75 -0.70; Ir 0.97 0.23 2.59; Ir 2.73 0.08 0.61; Ir -2.81 0.14 0.74; Ir -0.06 -1.62 -2.42; Si -1.32 0.18 2.60; Ir -0.07 1.88 -2.40; Ir -0.13 -3.24 0.13", "strain energy of the fixed cell, eV": 0.21}}}, "compared": {"Ir-rich": {"lowest of these sites": {"r²SCAN": "Ir site", "PBEsol": "Ir site", "RPBE": "Ir site", "optB86b-vdW": "Ir site"}, "each route's highest saddle over the guest on its lowest site, eV": {"as an interstitial": {"r²SCAN": 3.71, "PBEsol": 3.71, "RPBE": 3.46, "optB86b-vdW": 3.61}, "by Ir vacancies": {"r²SCAN": 4.71, "PBEsol": 4.71, "RPBE": 4.2, "optB86b-vdW": 4.3}, "by Si vacancies": {"r²SCAN": 4.32, "PBEsol": 4.69, "RPBE": 4.06, "optB86b-vdW": 4.53}}, "lowest of these routes": {"r²SCAN": "as an interstitial", "PBEsol": "as an interstitial", "RPBE": "as an interstitial", "optB86b-vdW": "as an interstitial"}}, "Si-rich": {"lowest of these sites": {"r²SCAN": "Ir site", "PBEsol": "Ir site", "RPBE": "Ir site", "optB86b-vdW": "Ir site"}, "each route's highest saddle over the guest on its lowest site, eV": {"as an interstitial": {"r²SCAN": 5.17, "PBEsol": 5.16, "RPBE": 4.79, "optB86b-vdW": 4.9}, "by Ir vacancies": {"r²SCAN": 3.25, "PBEsol": 3.26, "RPBE": 2.87, "optB86b-vdW": 3.0}, "by Si vacancies": {"r²SCAN": 8.71, "PBEsol": 9.05, "RPBE": 8.04, "optB86b-vdW": 8.41}}, "lowest of these routes": {"r²SCAN": "by Ir vacancies", "PBEsol": "by Ir vacancies", "RPBE": "by Ir vacancies", "optB86b-vdW": "by Ir vacancies"}}}, "notes_on_the_results": {"doubts": ["The route by Ir vacancies has doubts, which its own record lists.", "The route by Si vacancies has doubts, which its own record lists."]}, "run_times": ["r²SCAN relaxation of the perfect supercell, in our DFT code (96 atoms): 40 s on 16 vCPUs (AMD EPYC).", "r²SCAN single points at the full cutoff, on the fine mesh with a search for lower electronic states, and on the coarse mesh, in our DFT code, 8 runs (96 to 97 atoms): 32 to 51 s each on one H100.", "single points in PBEsol, RPBE, optB86b-vdW, in our DFT code, 4 runs (96 to 97 atoms): 10 to 47 s each on one H100.", "relaxations of a reference crystal or molecule in each functional, in our DFT code, 8 runs (1 to 8 atoms): 8 to 105 s each on 8 vCPUs (AMD EPYC, Intel Xeon).", "a search for single sites' forms with the learned potential PET-OMat-S 1.0, which only proposes structures, 2 runs (96 atoms): 57 to 58 s each on 4 vCPUs (AMD EPYC).", "r²SCAN relaxations of one site, in our DFT code, 2 runs (96 atoms): 128 to 137 s each on 8 vCPUs (AMD EPYC 9755).", "a search for forms and paths with the learned potential PET-OMat-S 1.0, which only proposes structures (97 atoms): 715 s on 8 vCPUs (Intel Xeon).", "a stretch of the search for the lowest path, which is many r²SCAN relaxations and elastic bands, in our DFT code (97 atoms): 268 s on one H100."]}